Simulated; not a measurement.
{"formula": "Rb3SmP2S8", "space_group": "P2_1", "property": "relaxed structure and formation energy", "method": {"name": "r²SCAN+rVV10", "program": "our DFT code", "known_error": "On compounds with a large volume per atom in our tests, it missed measured formation enthalpies by 0.06 eV per atom and volumes by 1.7% on average. Its competing phases and elements may have used any of our builds. Put on one zero, their energies agreed within 0.13 meV per atom in nine of ten, but about one magnetic run in fifty ended in another state."}, "notes": ["A learned potential took the relaxation's first steps, and DFT finished it. No distortion of lower symmetry was looked for, except any that an order of spins or orbitals brings, so the crystal may be unstable against one.", "The hull is built from a list of measured and predicted phases of these elements, in the same method. Most of those were relaxed by a learned potential and then loosely by DFT, which in a few left the potential's cell as it was.", "A label such as Rb1 counts that element's sites, in the structure's order.", "The formation energy is relative to bcc Rb, rhombohedral Sm, black P (measured enthalpies usually start from red P or else from white P, which lies higher) and orthorhombic S₈.", "Our list of phases has no other structure of this formula, so none was compared.", "Sm is calculated as trivalent, with its 4f electrons held in the core, so their moment and levels are left out. Its PAW file is pslibrary's, regenerated with an added f projector that was set by agreement with VASP.", "Holding 4f in the core leaves false steps in formation energy from one lanthanide to the next. The energy above the hull mostly cancels these steps. A frozen 4f shell overstates the lanthanides' contraction. In our r²SCAN tests against measured cells, insulators' volumes were typically 2% too large with Pr or Nd and 1 to 2% too small with Dy to Tm, against 0.5% too large with Y, La or Lu. Sm's empty 4f level may really lie below the conduction band, and narrow the gap.", "The gap in r²SCAN+rVV10 is usually too narrow, unless a real 4f level lies inside it."], "structure": {"cell": {"a": 9.624, "b": 6.758, "c": 11.373, "beta": 89.37}, "sites": [["Rb", "2a", 0.0995, -0.001, 0.347], ["Rb", "2a", 0.1348, 0.4961, 0.0878], ["Rb", "2a", 0.3421, 0.5, 0.5657], ["Sm", "2a", 0.3888, 0.9792, 0.8493], ["P", "2a", 0.1302, 0.0018, 0.6857], ["P", "2a", 0.4067, 0.0192, 0.1607], ["S", "2a", 0.0564, 0.5072, 0.3917], ["S", "2a", 0.1497, 0.7523, 0.7891], ["S", "2a", 0.1585, 0.242, 0.7938], ["S", "2a", 0.2302, 0.9987, 0.0633], ["S", "2a", 0.3039, 0.9975, 0.5805], ["S", "2a", 0.3981, 0.2592, 0.2695], ["S", "2a", 0.433, 0.5748, 0.9557], ["S", "2a", 0.4307, 0.7703, 0.2591]], "relaxed_in": "r²SCAN+rVV10", "before_relaxation": {"source": "a calculated one from the Materials Project", "space_group": "P2_1", "cell": {"a": 9.894, "b": 6.896, "c": 11.824, "beta": 90.67}, "sites": [["Rb", "2a", 0.1079, 0, 0.3505], ["Rb", "2a", 0.1444, 0.4941, 0.0967], ["Rb", "2a", 0.3257, 0.4988, 0.5855], ["Sm", "2a", 0.3841, 0.9783, 0.8529], ["P", "2a", 0.1273, 0, 0.6917], ["P", "2a", 0.415, 0.0218, 0.1544], ["S", "2a", 0.0528, 0.5063, 0.3908], ["S", "2a", 0.1452, 0.7553, 0.7927], ["S", "2a", 0.1528, 0.2344, 0.7981], ["S", "2a", 0.2385, 0.9974, 0.0625], ["S", "2a", 0.2984, 0.9965, 0.5946], ["S", "2a", 0.4096, 0.2562, 0.2614], ["S", "2a", 0.4352, 0.5863, 0.9603], ["S", "2a", 0.4465, 0.7768, 0.2491]]}}, "values": {"formation_energy_eV_per_atom": -1.276, "energy_above_hull_meV_per_atom": 0, "band_gap_eV": 2.41, "gap_is_direct": false, "least_direct_gap_eV": 2.42, "density_g_per_cm3": 3.26, "volume_Å3_per_atom": 26.42, "magnetic_order_without_4f_moments": "none", "dimensions_of_bonding": 3, "is_polar": true, "nearest_neighbours_Å": {"P–S": 2.01, "Sm–S": 2.85, "Rb–S": 3.27}, "neighbours": {"Rb1": "9 S at 3.31 to 3.67 Å", "Rb2": "11 S at 3.27 to 3.93 Å", "Rb3": "10 S at 3.36 to 4.02 Å [1 more S at 4.56 Å]", "Sm": "8 S at 2.85 to 3.18 Å and 1 P at 3.13 Å [1 more P at 3.56 Å]", "P1": "4 S at 2.01 to 2.07 Å and 1 Sm at 3.13 Å", "P2": "4 S (1 at 2.03, 2 at 2.04 and 1 at 2.06 Å)", "S1": "1 P at 2.01 Å and 5 Rb at 3.31 to 3.53 Å", "S2, S3, S4, S5 and S6": "1 P at 2.04 to 2.07 Å, 1 Sm at 2.85 to 3.18 Å and 4 Rb at 3.32 to 3.93 Å", "S7": "1 P at 2.06 Å, 2 Sm at 2.89 and 3.02 Å and 1 Rb at 3.27 Å", "S8": "1 P at 2.03 Å, 1 Sm at 2.89 Å and 4 Rb at 3.36 to 4.02 Å"}, "shortest_distances_of_other_pairs_Å": {"Rb–P": 3.61}, "lowest_mixture_of_other_formulas": [{"formula": "Rb3PS4", "space_group": "Pnma", "share_of_atoms": 0.571, "formation_energy_eV_per_atom": -1.205, "structure_is_from": "the Materials Project"}, {"formula": "SmPS4", "space_group": "I4_1/acd", "share_of_atoms": 0.429, "formation_energy_eV_per_atom": -1.26, "structure_is_from": "the Materials Project"}], "energy_above_that_mixture_meV_per_atom": -48}, "notes_on_the_results": {"notes": ["Through its 8 S, Sm shares a face with 1 P, edges with 2 P, and corners with 2 Sm and 1 P. Through its 4 S, P1 shares a face with 1 Sm. Through its 4 S, P2 shares edges with 2 Sm, and a corner with 1 Sm. That count leaves out Rb.", "No moments survive from a start with parallel spins.", "The band gap is indirect, from the zone-boundary point k = (0.5, 0, 0) to Γ. The least direct gap lies at Γ. Here k is in the reciprocal axes of the conventional cell."]}, "run_times": {"relaxation_and_ground_state": ["The learned potential PET-OMat, first guess at the structure, which DFT may not use (28 atoms): 10 s on 4 vCPUs (AMD EPYC).", "Our DFT code, r²SCAN+rVV10 single point, 2 runs (28 atoms): 17 s (12 k-points, spin-polarised) and 18 s (60 k-points) on 16 vCPUs (AMD EPYC).", "Our DFT code, r²SCAN+rVV10 relaxation (28 atoms, 12 k-points, 7 steps): 24 s on 16 vCPUs (AMD EPYC).", "Our DFT code, r²SCAN+rVV10 single point with band energies, 2 runs (28 atoms, 12 k-points): 17 s (bands at 11 k-points) and 39 s (bands at 59 k-points) on 16 vCPUs (AMD EPYC).", "Together these used 31 vCPU-minutes."]}}